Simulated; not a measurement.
{"formula": "Ba2MgF6", "space_group": "P-3m1", "property": "refractive index and optical absorption", "method": {"name": "r²SCAN by independent particles, moved to HSE06's gap, without excitons, local fields, phonons or spin–orbit coupling", "program": "dft", "known_error": "In our tests on 54 crystals with direct gaps over 1.2 eV, it missed the refractive index measured below the gap by 3% on average, while Abbe numbers were about a quarter too high, and absorption near the edge was often only half the measured."}, "notes": ["The onsets rest on HSE06's gap, which is too narrow in such halides, and leave out excitons, which lower a real edge and so take back part of that error. In our tests on five, that gap lay from 1.5 eV under the measured edge of absorption to 0.3 above it.", "Coordinates of k are in the reciprocal axes of the conventional cell.", "The remaining notes are on the crystal's structure and ground state.", "The gap of a halide in r²SCAN is typically 25 to 35% too narrow, by our tests."], "values": {"refractive_index_at_long_wavelengths": 1.55, "electronic_permittivity": 2.39, "refractive_index_at_589_nm": 1.55, "birefringence_at_long_wavelengths": 0.0, "birefringence_at_589_nm": 0.0, "abbe_number": 98, "onset_of_direct_absorption_at_1_per_μm_eV": 9.87, "onset_above_band_gap_eV": 0.3, "onset_of_direct_absorption_at_10_per_μm_eV": 10.07, "direct_absorption_at_589_nm_per_μm": 0, "efficiency_of_an_ideal_solar_cell_0.5_μm_thick_by_direct_absorption_percent": 0.0}, "structure": {"cell": {"a": 5.747, "c": 4.491}, "sites": [["Ba", "2d", "1/3", "2/3", 0.2716], ["Mg", "1a", 0, 0, 0], ["F", "6i", 0.1696, 0.8304, 0.7684]], "relaxed_in": "r²SCAN", "starting_structure": "a calculated one from the Open Quantum Materials Database"}, "ground_state": {"method": "r²SCAN", "program": "dft", "energy_above_hull_meV_per_atom": 7, "magnetic_order": "none"}, "notes_on_the_results": {"notes": ["Every transition is moved up by 1.37 eV, which makes the least direct gap 9.84 eV, as in HSE06. The band gap in HSE06 is 9.57 eV, and without phonons nothing is absorbed between the two.", "The transition across r²SCAN's least direct gap, at a point near k = (0.02, 0.05, 0.35), is weak: its Kane energy 2|p|²/m is 0.02 eV, as a mean over polarisations (0.03 across c and 0.01 along c). The first transition at that point whose mean Kane energy is 1 eV or more lies 0.06 eV higher.", "Some polarisation reaches 1 per μm at 9.85 eV, and at 9.96 eV all of them do, a spread of 0.11 eV. By axis, it is first reached at 9.96 eV across c and 9.85 eV along c.", "Up to 17 eV, the mean ε₂, smoothed by 0.1 eV, has peaks of 3.7 at 12.3 eV and 1.9 at 14.7 eV."]}, "run_times": {"this_property": ["HSE06 single point with band energies (9 atoms, 60 k-points, bands at 6 k-points): 13 s on 16 vCPUs (AMD EPYC).", "r²SCAN single point with independent-particle optics (9 atoms, 175 k-points, 80 bands, k·p interpolation between the k-points): 18 s on 4 vCPUs (AMD EPYC).", "r²SCAN single point with independent-particle optics (9 atoms, 175 k-points, 1 k-point for the optics, 33 empty bands): 5 s on 4 vCPUs (AMD EPYC).", "Together these used 5.0 vCPU-minutes."]}}